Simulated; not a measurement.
{"formula": "YMnO3", "space_group": "P6_3cm", "property": "band gap and magnetic moments under pressure", "method": {"name": "r²SCAN+U (U = 1.7 eV on Mn), from cells of slightly less and more volume with the shape and atoms relaxed, at 0 K", "program": "dft", "known_error": "In our tests of r²SCAN on nine mostly stiff crystals without moments, the gap's dE/d ln V was on average 1.0 eV from the measured one and its dE/dP 7 meV per GPa, though a soft crystal's error per GPa can be many times that, and those tests say nothing of a magnet's slopes."}, "notes": ["The remaining notes are on the crystal's structure and ground state.", "In our tests on oxides, the gap in r²SCAN with a U missed measured ones by 0.5 eV on average, and was about as often too wide as too narrow.", "r²SCAN+U can choose the wrong magnetic order, or give one to a crystal that really has none."], "caution": "The crystal's structure or ground state is in some doubt; see the notes after the results.", "values": {"gap_slope_with_pressure_meV_per_GPa": 11.0, "gap_slope_with_log_volume_eV": -1.78, "least_direct_gap_slope_with_log_volume_eV": -1.78, "log_moment_slope_with_log_volume": 0.29, "hydrostatic_bulk_modulus_GPa": 162}, "structure": {"cell": {"a": 6.138, "c": 11.446}, "sites": [["Y", "2a", 0, 0, 0], ["Y", "4b", "1/3", "2/3", 0.044], ["Mn", "6c", 0.3338, 0, 0.2753], ["O", "2a", 0, 0, 0.2986], ["O", "4b", "1/3", "2/3", 0.2561], ["O", "6c", 0.3066, 0, 0.1122], ["O", "6c", 0.3596, 0, 0.4383]], "relaxed_in": "r²SCAN+U (U = 1.7 eV on Mn)", "starting_structure": "a measured one from the Crystallography Open Database"}, "ground_state": {"method": "r²SCAN+U", "program": "dft", "energy_above_hull_meV_per_atom": 0, "band_gap_eV": 1.3, "magnetic_order": "ferrimagnetic", "kind_of_order_is_decided_in_this_method": false}, "notes_on_the_results": {"notes": ["With 2% less and more volume (steps of 0.02 in ln V), and the shape and atoms relaxed, in the same magnetic order, the pressure changes by +3.39 and −3.11 GPa, which is a bulk modulus of 162 GPa. Each 1% of volume changes a by 0.41% and c by 0.17%.", "The r²SCAN+U gap changes by +35 meV when squeezed and by −36 meV when stretched, so dE/d ln V is −1.78 eV and dE/dP is 11.0 meV per GPa.", "The gap stays direct, so the least direct gap has nearly the same slope.", "The integral of the spin density's size, which is 0.82 μB per atom, changes by −0.58% when squeezed and by +0.59% when stretched, so d ln m/d ln V is 0.29. The net moment doesn't change.", "The remaining notes are on the crystal's structure and ground state.", "The magnetic order is undecided, since the lowest states are too close to rank with confidence.", "The gap depends on the order: in r²SCAN+U and on the same k-points, another state, with opposed spins and no net moment, has a gap that is 0.06 eV wider."]}, "run_times": {"this_property": ["r²SCAN+U relaxation in a fixed cell, 6 runs (30 atoms, 108 k-points, spin-polarised): from 64 s (2 steps) to 2.2 min (5 steps) on 16 vCPUs, summing to 9.0 min.", "r²SCAN+U single point with band energies, 3 runs (30 atoms, 108 k-points, spin-polarised): from 47 s (bands at 24 k-points) to 73 s (bands at 53 k-points) on 16 vCPUs (AMD EPYC), summing to 2.9 min.", "Together these used 3.2 vCPU-hours."]}}